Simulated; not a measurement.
{"property": "capture of carriers at a defect's level", "host": "diamond", "formula": "C", "space_group": "Fd-3m", "defect": "Ge on a site of C next to Mg on a site of C", "symbol": "Ge_C–Mg_C", "level": "(-1/-2)", "series": ["Capture at the levels of Ge_C–Mg_C in diamond", "Capture at the (-1/-2) level of Ge_C in diamond, alone and with a neighbouring defect", "Capture at the (-1/-2) level of Mg_C in diamond, alone and with a neighbouring defect"], "method": "Every value is calculated by DFT, and not measured, in our plane-wave PAW DFT code. Each is under its method's name: the screened hybrid HSE06; DD-r²SCAN, which is r²SCAN with a share of 1/ε∞ = 0.173 of unscreened exact exchange; the middle-range hybrid HISS; or plain r²SCAN, whose gap is too narrow. The cell has 216 sites, on r²SCAN's lattice, with a shifted 2×2×2 k-mesh and smooth cutoffs centred on 390 eV (HSE06, DD-r²SCAN, HISS and r²SCAN). Each charge's start came from a search of many sites, shapes and spins in r²SCAN and HSE06, on an earlier build. HSE06 relaxed those starts. To find two states that a downhill path joins, one charge's structure is then given the other charge and relaxed. Each method relaxed both states at those spins, and followed each along the line through the minima, with closed shells kept unpolarised. Lower electronic states were searched for at both minima's structures, and not at the other points. The points take a looser SCF tolerance than the default, which moved a test's energy by under 0.2 meV. Where the carrier leaves its orbital on the defect, the difference of the two curves is extended as a straight line. Levels have Kumagai and Oba's correction (Phys. Rev. B 89, 195205), and count from that method's own band edges. Cross-sections follow Alkauskas, Yan and Van de Walle (Phys. Rev. B 90, 075202), on each method's anharmonic curves. All take HSE06's electron–phonon coupling with the bands within 26 meV of the edge, uncorrected for the cell's charge, and a point charge's Sommerfeld factor at HSE06's harmonic mean mass. That analysis is by our own code. There is no spin–orbit coupling, dispersion term, vibrational entropy or narrowing of the gap by vibrations.", "lab_check": {"result": "This kind missed most of the marks that were set before it was compared with measurements. Only its levels passed. The figures are HSE06's, mostly for Si, Ge and GaN, and no gate oxide or silicon nitride was checked.", "levels": "Passed in HSE06 and DD-r²SCAN, and missed in the other two. 55 of 57 were found, and missed by 0.13 eV on average (10% of the gap), and by up to 0.67. DD-r²SCAN's missed by 0.13, HISS's by 0.18 and r²SCAN's by 0.28. Differences within a host missed by 0.14 eV, which is 90% of their mean size, though those over 0.2 eV had the right sign in 93% of pairs. The only three in oxides (Ga₂O₃ and ZnO) were all about 0.4 eV too shallow (34 to 71% of their depth). HSE06's gaps of GaN and AlN are 8% too narrow, and the other hybrids' 5 to 16% too wide. Oxides' gaps may be further off.", "relaxation_energies": "Missed. 20 were too large by 0.17 eV on average (53% of the measured mean), as an offset and not a factor, and the other hybrids' were larger still. In GaN about 0.07 eV of that comes from how the measured ones are defined. Changes within a host were good to 28%, and those over 0.1 eV had the right sign in 96% of pairs. Ten phonon energies were 37% too low, largely as they leave out the ions beyond the cell.", "light": "Missed. All 16 energies were too low, by 0.45 eV on average (17%; DD-r²SCAN's missed by 12% and HISS's by 11%) and by up to 1.3 in ZnO, though changes over 0.2 eV within a host all had the right sign. Ten widths in GaN were within 11% on average, but their order was unreliable.", "cross_sections": "Missed badly. 30 of 44 got a value. The 16 that release under three times their relaxation energy were off by a median factor of 10, and by up to 10⁵. The other 14 were off by a median factor of about 6,000, and by up to 10¹⁰ or more, nearly all too low, as were all 7 at attractive centres.", "barriers": "Missed. The cross-sections' own had a value for only 11, which missed by 0.02 eV on average, or as much as their size. Of the 16 classical barriers on the curves, 8 were under 0.1 eV, and the rest were 0.12 to 2.3 eV. So a high barrier or a small cross-section here doesn't show that the real capture is slow."}, "known_error": "A random sample, of 69 levels of 25 defects, was repeated in HSE06 in a cell about twice as large, at one k-point. In gaps over 2 eV the levels moved by 0.3% of the gap on average, the relaxation energies by 1.5% of their mean and the barriers by 5% of theirs. In narrower gaps those were 1.3%, 7% and 27%, the last mostly in a few cases. Cross-sections typically moved under twofold, but at worst by over 10⁵ (in Ge). By the later, fuller set of those repeats, about one in nine distances between the minima, and one in seven Huang–Rhys factors, moved by 10% or more. Searching 26 crossings in all coordinates changed their barriers by about 20% of their mean, and lowered 5 by over 0.1 eV. In a small cell, VASP's HSE06 repeated 172 sums of the two relaxation energies to 0.3% of their mean in the wider gaps, and to 0.5% in the narrower. In one more it ended in another electronic state, and was 55% higher. A barrier that rests on an extended curve is rough. Searching 61 defects again, with three times the random moves, found a lower state at 7 of their 183 stable charges (4%).", "definitions": "Q is the mass-weighted distance along the straight line from the higher charge's minimum (x = 0) to the lower's (x = 1). A charge's relaxation energy is its energy at the other's structure above its own minimum. Its phonon energy is from the cell's curvature along Q about that minimum, and its Huang–Rhys factor counts the phonons in its relaxation. A barrier on the curves is the least classical energy at which the two states meet, with the carrier at its band's edge. Tunnelling or a crossing off the line can make a real activation energy far lower, and a repulsive centre's field adds to it. Marcus's is (released − λ)²/4λ, for the mean relaxation energy λ, where the two are within twofold. A capture is inverted if it releases more than the final charge's relaxation energy. Light's energies are vertical ones, between the level and that band's edge. They're given where they lie in the gap and both charges keep the carrier on the defect, and don't show that it glows. A width is at half height, for a Gaussian. It takes one vibration along the line for all those in the cell, and so is narrower than they would give wherever soft and stiff ones both take part. A cross-section is for direct capture by many phonons alone, into one final structure, and is the coefficient over √(3kT/m), with the density-of-states mass. It leaves out capture through excited or hydrogen-like states, other vibrations, Auger capture and light, so a real one can be far larger. The carrier is taken to be in its band, though many oxides trap holes by themselves. A host's atom between the sites, with an empty site beside it, has sometimes just swung aside by about 1 Å, with its bonds whole. A small v is a vacancy.", "notes_with_values_in_HSE06_unless_they_name_another_method": ["Some of these results are doubtful; see the notes after them."], "band_gap_eV": {"HSE06": 5.29, "DD-r²SCAN": 5.59, "HISS": 6.02, "r²SCAN": 4.36}, "level_above_valence_band_eV": {"HSE06": 4.89, "DD-r²SCAN": 5.08, "HISS": 5.33, "r²SCAN": 4.37}, "distance_between_the_minima_u½Å": {"HSE06": 0.92, "DD-r²SCAN": 0.91, "HISS": 0.96, "r²SCAN": 0.85}, "longest_move_of_an_atom_Å": {"HSE06": 0.11, "DD-r²SCAN": 0.11, "HISS": 0.12, "r²SCAN": 0.1}, "states": [{"charge": -1, "net_spin_μB": 1, "structure_in_HSE06": "One Ge lies 0.38 Å from a 4-fold site of C, with 6 C at 1.86 to 2.37 Å and 1 Mg at 2.25 Å. One Mg lies between the sites, with 9 C at 1.80 to 2.22 Å and 1 Ge at 2.25 Å. A 4-fold site of C is empty, 1.17 Å from the Ge and 1.09 Å from the Mg. Those two atoms are 2.25 Å apart. Of the host's other atoms, these have drawn apart: C–C from 1.54 to 2.26 Å.", "relaxation_energy_eV": {"HSE06": 0.37, "DD-r²SCAN": 0.38, "HISS": 0.42, "r²SCAN": 0.33}, "phonon_energy_meV": {"HSE06": 61, "DD-r²SCAN": 63, "HISS": 62, "r²SCAN": 62}, "Huang_Rhys_factor": {"HSE06": 6.0, "DD-r²SCAN": 6.0, "HISS": 6.7, "r²SCAN": 5.3}}, {"charge": -2, "net_spin_μB": 0, "structure_in_HSE06": "One Ge lies 0.38 Å from a 4-fold site of C, with 6 C at 1.86 to 2.40 Å and 1 Mg at 2.28 Å. One Mg lies between the sites, with 9 C at 1.78 to 2.28 Å and 1 Ge at 2.28 Å. A 4-fold site of C is empty, 1.19 Å from the Ge and 1.12 Å from the Mg. Those two atoms are 2.28 Å apart. Of the host's other atoms, these have drawn apart: C–C from 1.54 to 2.47 Å.", "relaxation_energy_eV": {"HSE06": 0.43, "DD-r²SCAN": 0.44, "HISS": 0.5, "r²SCAN": 0.36}, "phonon_energy_meV": {"HSE06": 66, "DD-r²SCAN": 67, "HISS": 67, "r²SCAN": 65}, "Huang_Rhys_factor": {"HSE06": 6.5, "DD-r²SCAN": 6.5, "HISS": 7.5, "r²SCAN": 5.4}}], "electron_capture": {"reaction": "Ge_C–Mg_C(-1) + e⁻ → Ge_C–Mg_C(-2)", "centre": "repulsive", "energy_released_eV": {"HSE06": 0.41, "DD-r²SCAN": 0.51, "HISS": 0.69, "r²SCAN": -0.01}, "barrier_on_the_curves_eV": {"HSE06": 0.0, "DD-r²SCAN": 0.0, "HISS": 0.01, "r²SCAN": 0.09}, "Marcus's_barrier_eV": {"HSE06": 0.0, "DD-r²SCAN": 0.01, "HISS": 0.03, "r²SCAN": 0.09}, "emitted_light_eV": {"DD-r²SCAN": 0.07, "HISS": 0.18}, "absorbed_light_that_frees_the_carrier_eV": {"HSE06": 0.78, "DD-r²SCAN": 0.89, "HISS": 1.1, "r²SCAN": 0.32}, "direct_multiphonon_cross_section_at_300_K_cm²": {"HSE06": 9.2e-19, "DD-r²SCAN": 9.5e-19, "HISS": 8.3e-19, "r²SCAN": 1.8e-20}, "its_range_among_the_hybrids_in_decades": 0.1, "in_HSE06": {"coupling_eV_per_u½Å": 0.035, "coupling_taken_at": "Ge_C–Mg_C(-2)", "Sommerfeld_factor_at_300_K": 0.00065, "coefficient_at_300_K_cm³_per_s": 1.5e-11, "cross_section_cm²": {"150 K": 1.1e-19, "450 K": 2.2e-18}, "its_activation_energy_near_300_K_eV": 0.06}}, "hole_capture": {"reaction": "Ge_C–Mg_C(-2) + h⁺ → Ge_C–Mg_C(-1)", "centre": "attractive", "energy_released_eV": {"HSE06": 4.89, "DD-r²SCAN": 5.08, "HISS": 5.33, "r²SCAN": 4.37}, "barrier_on_the_curves_eV": {"HSE06": "over 2.5", "DD-r²SCAN": "over 2.5", "HISS": "over 2.5", "r²SCAN": "over 2.5"}, "Marcus's_barrier_eV": {"HSE06": "over 2.5", "DD-r²SCAN": "over 2.5", "HISS": "over 2.5", "r²SCAN": "over 2.5"}, "emitted_light_eV": {"HSE06": 4.52, "DD-r²SCAN": 4.7, "HISS": 4.92, "r²SCAN": 4.04}, "its_width_at_0_K_eV": {"HSE06": 0.33, "DD-r²SCAN": 0.34, "HISS": 0.35, "r²SCAN": 0.32}, "absorbed_light_that_frees_the_carrier_eV": {"DD-r²SCAN": 5.51, "HISS": 5.83}, "doubts_on_the_cross_section": "In HSE06 the capture releases over three times its relaxation energy, where one vibration gives far too little, and other routes usually take over. An attractive centre often captures much faster through its hydrogen-like states.", "direct_multiphonon_cross_section_at_300_K_cm²": {"HSE06": "under 1e-24", "DD-r²SCAN": "under 1e-24", "HISS": "under 1e-24", "r²SCAN": "under 1e-24"}, "in_HSE06": {"coupling_eV_per_u½Å": 0.0098, "coupling_taken_at": "Ge_C–Mg_C(-1)", "Sommerfeld_factor_at_300_K": 32.0}}, "agreement_between_methods": {"the_level_lies": {"in the gap's upper half": "HSE06, DD-r²SCAN and HISS", "outside the gap": "r²SCAN"}, "the_lower_barrier_on_the_curves_is": {"the electron's": "HSE06, DD-r²SCAN, HISS and r²SCAN"}, "the_electron's_capture_is": {"not inverted": "HSE06 and r²SCAN", "inverted": "DD-r²SCAN and HISS"}, "the_hole's_capture_is": {"inverted": "HSE06, DD-r²SCAN, HISS and r²SCAN"}, "range_of_λ_among_the_hybrids_as_percent_of_its_mean": 14}, "atoms_in_HSE06": {"orbital_that_takes_the_carrier": "By Löwdin's projections at x = 0.5 and one k-point, which can make like atoms differ, it has 39% on C1 (mostly p) and 29% on C4 (mostly p), and 4% on the half of the atoms that is furthest from the defect.", "bonds_and_near_distances_that_change_most_Å_from_-1_to_-2": ["C1–C4 2.26 → 2.47", "C1–Ge1 2.005 → 1.902", "C12–Mg1 2.217 → 2.277", "C8–Mg1 1.915 → 1.950", "C9–Mg1 1.915 → 1.950", "C10–C4 1.530 → 1.498", "C11–C4 1.529 → 1.498"], "columns": "atom | place at x = 0, in Å from the defect's middle | move to x = 1, in Å | moments at x = 0 and 1, in μB", "nearest_atoms": ["Ge1 | -0.66 0.66 -0.66 | 0.00 0.04 0.00 | 0.03 0.00", "Mg1 | 0.67 -0.58 0.67 | 0.04 0.07 0.04 | 0.04 0.00", "C1 | 0.70 1.23 0.70 | -0.07 0.04 -0.07 | 0.32 0.00", "C2 | 0.94 -1.04 -1.11 | 0.00 -0.01 0.02 | 0.00 0.00", "C3 | -1.11 -1.04 0.94 | 0.02 -0.01 0.00 | 0.00 0.00", "C4 | 1.94 -0.19 1.94 | 0.06 -0.08 0.06 | 0.26 0.00", "C5 | -1.90 1.80 0.12 | -0.02 0.02 0.00 | 0.01 0.00", "C6 | 0.12 1.80 -1.90 | 0.00 0.02 -0.02 | 0.01 0.00", "C7 | -1.84 -0.21 -1.84 | 0.01 0.01 0.01 | 0.00 0.00", "C8 | -0.09 -1.92 1.81 | 0.01 0.00 -0.01 | 0.01 0.00", "C9 | 1.81 -1.92 -0.09 | -0.01 0.00 0.01 | 0.01 0.00", "C10 | 0.90 -1.00 2.72 | 0.02 -0.02 0.01 | 0.02 0.00", "C11 | 2.72 -1.00 0.90 | 0.01 -0.02 0.02 | 0.02 0.00", "C12 | 0.86 -2.78 0.86 | 0.00 0.00 0.00 | 0.00 0.00"]}, "curves_in_HSE06": {"columns": "x | Q in u½Å | the cell's energy in eV above its own minimum, of Ge_C–Mg_C(-1) | of Ge_C–Mg_C(-2). Brackets mark a point that the curve leaves out, as one charge's electrons are changing their state there or before it, and a dash one that wasn't obtained.", "points": ["-4.65 | -4.26 | (4.314) | –", "-1.98 | -1.82 | (1.119) | (2.681)", "-1.26 | -1.15 | 0.587 | (1.965)", "-0.61 | -0.56 | 0.142 | 1.085", "0.00 | 0.00 | 0.000 | 0.430", "0.25 | 0.23 | 0.023 | 0.243", "0.50 | 0.46 | 0.093 | 0.109", "0.75 | 0.69 | 0.208 | 0.027", "1.00 | 0.92 | 0.368 | 0.000", "1.57 | 1.44 | 0.893 | 0.141", "2.17 | 1.99 | 1.697 | 0.602", "2.78 | 2.55 | 2.780 | 1.406", "3.41 | 3.12 | 4.208 | 2.612"]}, "host_crystal": {"primitive_cell_Å": ["0.0000 1.7799 -1.7799", "-1.7799 -1.7799 0.0000", "0.0000 1.7799 1.7799"], "supercell_matrix": [[-3, 0, 3], [-3, 0, -3], [-3, -6, -3]], "nearest_image_Å": 10.7, "means_over_directions_in_r²SCAN": {"optical_permittivity": 5.78, "static_permittivity": 5.78}, "masses_of_one_band_and_valley_in_HSE06": {"electron": {"density_of_states": 0.48, "harmonic_mean": 0.37}, "hole": {"density_of_states": 0.61, "harmonic_mean": 0.33}}}, "notes_on_the_results": {"notes_with_values_in_HSE06_unless_they_name_another_method": ["In Ge_C–Mg_C(-1), Mg has left its site.", "In Ge_C–Mg_C(-2), Mg has left its site.", "In the search for starts this pair at -2 lay above its separated parts at every Fermi level, so there it isn't bound, and would last only while they can't move.", "In r²SCAN the level lies outside the gap, so one of the two charges would give up its carrier to a band."]}, "run_times": ["HSE06 relaxation and search for lower electronic states in our DFT code, 3 runs (216 atoms): 23 to 32 s each on one H100.", "HSE06 in our DFT code: both charges' relaxations, the points of both curves, and the searches for lower electronic states (216 atoms): 169 s on one H100.", "HSE06 relaxation of the perfect supercell, and band edges in the primitive cell, in our DFT code (216 atoms): 9 s on one H200.", "HSE06 electron–phonon couplings with the band edges in our DFT code (216 atoms): 100 s on one H100.", "DD-r²SCAN in our DFT code: both charges' relaxations, the points of both curves, and the searches for lower electronic states (216 atoms): 213 s on one H100.", "DD-r²SCAN relaxation of the perfect supercell, and band edges in the primitive cell, in our DFT code (216 atoms): 15 s on one H200.", "HISS in our DFT code: both charges' relaxations, the points of both curves, and the searches for lower electronic states (216 atoms): 203 s on one H100.", "HISS relaxation of the perfect supercell, and band edges in the primitive cell, in our DFT code (216 atoms): 27 s on one H200.", "r²SCAN in our DFT code: both charges' relaxations, the points of both curves, and the searches for lower electronic states (216 atoms): 1,101 s on 32 vCPUs (AMD EPYC 9755).", "r²SCAN relaxation of the perfect supercell, and band edges in the primitive cell, in our DFT code (216 atoms): 27 s on 32 vCPUs (Intel Xeon)."]}